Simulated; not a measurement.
{"formula": "Ni3MnCr2(PO4)6", "space_group": "R3", "property": "relaxed structure and formation energy", "method": {"name": "r²SCAN+U (U = 2.4 eV on Ni, 1.7 eV on Mn and 1 eV on Cr)", "program": "dft", "known_error": "On oxides and halides with a U in our tests, it missed measured formation enthalpies by 0.03 eV per atom and volumes by 1% on average. Its competing phases and elements may have used any of our builds. Put on one zero, their energies agreed within 0.13 meV per atom in nine of ten, but about one magnetic run in fifty ended in another state."}, "notes": ["A learned potential took the relaxation's first steps, and DFT finished it. No distortion of lower symmetry was looked for, except any that an order of spins or orbitals brings, so the crystal may be unstable against one.", "The hull is built from a list of measured and predicted phases of these elements, in the same method. Most of those were relaxed by a learned potential and then loosely by DFT, which in a few left the potential's cell as it was.", "The energies of the metals with a U, and of O₂, F₂ and Cl₂, each have a shift that is fitted to measured formation enthalpies.", "A label such as Ni1 counts that element's sites, in the structure's order.", "The formation energy is relative to Ni's fitted energy, Mn's fitted energy, Cr's fitted energy, black P (measured enthalpies usually start from red P or else from white P, which lies higher) and O₂'s fitted energy.", "In our tests on oxides, the gap in r²SCAN with a U missed measured ones by 0.5 eV on average, and was about as often too wide as too narrow.", "r²SCAN+U can choose the wrong magnetic order, or give one to a crystal that really has none."], "caution": "Some of these results are doubtful; see the notes after them.", "values": {"formation_energy_eV_per_atom": -2.056, "energy_above_hull_meV_per_atom": 119, "band_gap_eV": 0.07, "gap_is_direct": false, "least_direct_gap_eV": 0.08, "density_g_per_cm3": 3.65, "volume_Å3_per_atom": 11.43, "magnetic_order": "ferrimagnetic", "kind_of_order_is_decided_in_this_method": false, "net_moment_μB_per_formula_unit": 1.0, "dimensions_of_bonding": 3, "is_polar": true, "nearest_neighbours_Å": {"P–O": 1.49, "Mn–O": 1.84, "Ni–O": 1.91, "Cr–O": 2.01}, "neighbours": {"Ni1 and Ni2": "6 O at 1.94 to 2.09 Å [NiO₆ octahedron, angles 76 to 100°]", "Ni3": "6 O (3 at 1.91 and 3 at 2.03 Å) [NiO₆ octahedron, angles 77 to 99°]", "Mn": "6 O (3 at 1.84 and 3 at 1.94 Å) [MnO₆ octahedron, angles 77 to 99°]", "Cr1 and Cr2": "6 O at 2.01 to 2.04 Å [CrO₆ octahedron, angles 73 to 105°]", "P1 and P2": "4 O at 1.49 to 1.60 Å", "O1": "1 P at 1.53 Å and 1 Mn at 1.84 Å (P–O–Mn 152°)", "O2, O7 and O8": "1 P at 1.55 to 1.56 Å, 1 Cr at 2.01 to 2.03 Å and 1 Ni at 2.03 to 2.09 Å", "O3, O5 and O6": "1 P at 1.49 to 1.51 Å and 1 Ni at 1.91 to 1.96 Å (P–O–Ni 145 to 151°)", "O4": "1 P at 1.60 Å, 1 Mn at 1.94 Å and 1 Cr at 2.04 Å"}, "shortest_distances_of_other_pairs_Å": {"Ni–Cr": 2.79, "Mn–Cr": 2.82}, "lowest_mixture_of_other_formulas": [{"formula": "Ni2P2O7", "space_group": "P2_1/c", "share_of_atoms": 0.458, "formation_energy_eV_per_atom": -2.1, "structure_is_from": "the Materials Project"}, {"formula": "CrPO4", "space_group": "Imma", "share_of_atoms": 0.333, "formation_energy_eV_per_atom": -2.47, "structure_is_from": "the Materials Project"}, {"formula": "MnPO4", "space_group": "P2_1/c", "share_of_atoms": 0.167, "formation_energy_eV_per_atom": -2.34, "structure_is_by_analogy": true}, {"formula": "O2", "share_of_atoms": 0.042}], "energy_above_that_mixture_meV_per_atom": 119}, "structure": {"cell": {"a": 8.467, "c": 19.877}, "sites": [["Ni", "3a", 0, 0, 0], ["Ni", "3a", 0, 0, 0.2193], ["Ni", "3a", 0, 0, 0.5037], ["Mn", "3a", 0, 0, 0.7179], ["Cr", "3a", 0, 0, 0.3622], ["Cr", "3a", 0, 0, 0.8598], ["P", "9b", 0.0008, 0.7024, 0.1084], ["P", "9b", 0.042, 0.3714, 0.2773], ["O", "9b", 0.0144, 0.1975, 0.6737], ["O", "9b", 0.0065, 0.8318, 0.4325], ["O", "9b", 0.0007, 0.797, 0.1723], ["O", "9b", 0.0126, 0.8411, 0.7855], ["O", "9b", 0.1326, 0.6709, 0.7123], ["O", "9b", 0.1658, 0.4482, 0.2169], ["O", "9b", 0.1579, 0.4919, 0.9602], ["O", "9b", 0.1708, 0.4747, 0.5941]], "relaxed_in": "r²SCAN+U (U = 2.4 eV on Ni, 1.7 eV on Mn and 1 eV on Cr)", "before_relaxation": {"source": "a calculated one from the Alexandria database", "space_group": "R3", "cell": {"a": 8.567, "c": 20.287}, "sites": [["Ni", "3a", 0, 0, 0], ["Ni", "3a", 0, 0, 0.2165], ["Ni", "3a", 0, 0, 0.502], ["Mn", "3a", 0, 0, 0.7161], ["Cr", "3a", 0, 0, 0.3601], ["Cr", "3a", 0, 0, 0.8596], ["P", "9b", 0.0024, 0.7013, 0.1061], ["P", "9b", 0.0401, 0.369, 0.2763], ["O", "9b", 0.006, 0.1982, 0.6729], ["O", "9b", 0.0153, 0.8348, 0.43], ["O", "9b", 0.0173, 0.8042, 0.1693], ["O", "9b", 0.0241, 0.8455, 0.7856], ["O", "9b", 0.1326, 0.6718, 0.7114], ["O", "9b", 0.1616, 0.4474, 0.2164], ["O", "9b", 0.1622, 0.4888, 0.9571], ["O", "9b", 0.1736, 0.4736, 0.5943]]}}, "notes_on_the_results": {"notes": ["Through its 6 O, each Ni shares a face with 1 Cr, and corners with 6 P. Through its 6 O, Mn shares a face with 1 Cr, and corners with 6 P. Through its 6 O, Cr1 shares faces with 2 Ni, and corners with 6 P. Through its 6 O, Cr2 shares faces with 1 Ni and 1 Mn, and corners with 6 P. Through its 4 O, each P shares corners with 3 Ni, 1 Mn and 2 Cr.", "No other structure of this formula was found to lie lower.", "The magnetic order is undecided, since the lowest states are too close to rank with confidence.", "Occupations of the d shells' natural orbitals, out of 1 for each spin, with U = 1 eV on Cr and 1.7 eV on Mn and 2.4 eV on Ni: Ni1, majority 1.00 × 3, 0.99 × 2 and minority 0.99, 0.96 × 2, 0.13 × 2; Ni2, majority 1.00 × 3, 0.99 × 2 and minority 0.99, 0.95 × 2, 0.13 × 2; Ni3, majority 1.00 × 3, 0.90 × 2 and minority 1.00 × 3, 0.17 × 2; Mn, majority 0.99 × 3, 0.45 × 2 and minority 0.29 × 2, 0.16 × 2, 0.12. Other sites are left out.", "The electrons with a U may settle in several states, and this is the lowest that a search found in this cell.", "The band gap is indirect, from the zone-boundary point k = (0, 0.5, 1) to the zone-boundary point k = (0.5, 0, 0.5). Both edges of the gap belong to the minority spin. The least direct gap within one spin lies at a point near k = (0.23, 0.35, 1.09). Here k is in the reciprocal axes of the conventional cell."]}, "run_times": {"relaxation_and_ground_state": ["The learned potential PET-OMat, first guess at the structure, which DFT may not use (36 atoms): 12 s on 4 vCPUs (AMD EPYC).", "r²SCAN+U single point, 65 runs (spin-polarised): from 13 s (36 atoms, 3×3×3 k-mesh) to 5.4 min (72 atoms, 108 k-points) on 16 vCPUs, summing to 44 min.", "r²SCAN+U single point, 6 runs (36 atoms, 16 k-points, spin-polarised, light settings): 19 to 46 s each on 4 vCPUs (AMD EPYC), summing to 3.7 min.", "r²SCAN+U search for the lowest filling of the orbitals, 2 runs (36 atoms, 9 k-points, spin-polarised, light settings): 39 s to 2.5 min each on 4 vCPUs (AMD EPYC).", "r²SCAN+U relaxation, 7 runs (spin-polarised): from 53 s (36 atoms, 4×4×4 k-mesh, 8 steps) to 3.4 min (72 atoms, 24 k-points, 13 steps) on 16 vCPUs, summing to 11 min.", "r²SCAN+U single point (36 atoms, 4×4×4 k-mesh, light settings): 72 s on 16 vCPUs (Intel Xeon).", "r²SCAN+U single point with band energies, 3 runs (36 atoms, 6×6×6 k-mesh, spin-polarised): from 94 s (bands at 15 k-points) to 2.2 min (bands at 38 k-points) on 16 vCPUs, summing to 5.8 min.", "Together these used 17 vCPU-hours."]}}